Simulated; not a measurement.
{"formula": "MgCO3", "space_group": "Pnma", "property": "Bader charges", "method": {"name": "r²SCAN, with Bader's analysis of the density", "program": "our DFT code", "known_error": "In our tests on over 100 crystals, our DFT code's and VASP's mean charges of an element differed by 0.01 e in the median, and by about 0.3 e at most, in perchlorates, where our DFT code's match a calculation with all the electrons."}, "notes": ["A Bader charge is not an oxidation state: in a salt it's usually smaller, and in an alloy it also counts how the atoms share the space.", "Our own script averages the atoms' charges, and gives any maximum of the density on a bond between two like atoms of a non-metal or metalloid to those atoms.", "The remaining notes are on the crystal's structure and ground state.", "The gap in r²SCAN is typically 20 to 30% too narrow, by our tests."], "structure": {"cell": {"a": 5.844, "b": 7.561, "c": 4.339}, "sites": [["Mg", "4a", 0, 0, 0], ["C", "4c", 0.1344, 0.25, 0.4964], ["O", "4c", 0.0481, 0.25, 0.2262], ["O", "8d", 0.1829, 0.1031, 0.6317]], "relaxed_in": "r²SCAN", "starting_structure": "a calculated one from the Alexandria database"}, "values": {"mean_charges_e": {"Mg": 1.78, "C": 2.4, "O": -1.39}, "mean_basin_volumes_Å3": {"Mg": 4.8, "C": 2.7, "O": 13.5}}, "ground_state": {"method": "r²SCAN", "program": "our DFT code", "energy_above_hull_meV_per_atom": 41, "magnetic_order": "none"}, "notes_on_the_results": {"notes": ["The remaining notes are on the crystal's structure and ground state.", "The crystal lies 41 meV per atom above another structure of this formula, a measured one (COD 9000971) in space group R-3c."]}, "run_times": {"this_property": ["Our DFT code, r²SCAN single point with Bader charges (20 atoms, 200 k-points): 30 s on 4 vCPUs (AMD EPYC)."]}}